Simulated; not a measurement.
{"formula": "TiAu", "space_group": "Pmma", "property": "altermagnetism and spin splitting", "method": {"name": "r²SCAN", "program": "dft", "known_error": "Its classing of a given order agreed with a second analysis for all 137 antiferromagnets in our tests, so it is as sure as the calculated order and structure."}, "notes": ["The values leave out spin–orbit coupling.", "The remaining notes are on the crystal's structure and ground state.", "r²SCAN can give a metal moments that are too large, or that the real one lacks, and can choose the wrong order."], "values": {"is_altermagnet": false, "largest_spin_moment_within_a_sphere_μB": 0.97}, "measured": ["Measured: ordered moment 0.15 μB (orthorhombic Pmma, for Ti, neutron diffraction).", "Measured: ordered moment 0.15 μB (for Ti, at 2 K, by neutron diffraction, on a polycrystal)."], "structure": {"cell": {"a": 4.604, "b": 2.975, "c": 4.924}, "sites": [["Ti", "2e", 0.25, 0, 0.1806], ["Au", "2f", 0.25, 0.5, 0.6762]], "relaxed_in": "r²SCAN", "starting_structure": "a calculated one from the Materials Project"}, "ground_state": {"method": "r²SCAN", "program": "dft", "energy_above_hull_meV_per_atom": 0, "magnetic_order": "antiferromagnetic"}, "notes_on_the_results": {"notes": ["In the calculated order, spins are parallel out to 2.98 Å, and opposed in all of the Ti–Ti pairs at 3.90 Å and in none at 4.16 Å. The real crystal's pattern can be another.", "It isn't an altermagnet, since a translation takes one spin's atoms to the other's, which makes the two spins' bands the same at every k-point. None of the orders that were searched is one."]}}